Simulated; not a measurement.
{"formula": "CuBSeS", "space_group": "Cc", "property": "large polarons", "method": {"name": "r²SCAN, by Fröhlich's model and Feynman's solution of it, from the band masses, the Born charges and the vibrations at Γ", "program": "dft", "known_error": "In our tests on six simple semiconductors and halides, the electrons' coupling lay within 20% of the value that follows from measurements in five (listed by Devreese, arXiv:cond-mat/0004497) and was half of it in CuCl (whose measured phonon we took from memory), and holes, edges of d or f bands and compounds of Pb, Bi or Po weren't tested."}, "notes": ["Spin–orbit coupling is left out. Where an edge is made of the levels of Se, other than s levels, it can change that carrier's mass severalfold, and the other values change with the mass.", "Masses are in electron masses, at the polar phonons' energy from each band edge, and α is the Fröhlich coupling. The model leaves out short-range forces, which can trap a carrier whatever its α.", "The remaining notes are on the crystal's structure and ground state.", "r²SCAN puts Cu's and Ag's filled d levels too high, so such a compound's gap is typically 0.6 to 1.1 eV too narrow, and can close."], "structure": {"cell": {"a": 7.272, "b": 7.272, "c": 5.846, "beta": 127.08}, "sites": [["Cu", "4a", 0, 0.137, 0], ["B", "4a", 0.0228, 0.385, 0.5011], ["Se", "4a", 0.165, 0.1479, 0.7502], ["S", "4a", 0.1161, 0.4019, 0.2516]], "relaxed_in": "r²SCAN", "starting_structure": "a calculated one from the Open Quantum Materials Database"}, "values": {"electron_frohlich_coupling": 0.162, "electron_polaron_binding_meV": 9.2, "electron_polaron_mass_m_e": 0.45, "hole_frohlich_coupling": 0.18, "hole_polaron_binding_meV": 10, "hole_polaron_mass_m_e": 0.45, "mean_longitudinal_polar_phonon_meV": 56}, "ground_state": {"method": "r²SCAN", "program": "dft", "energy_above_hull_meV_per_atom": 35, "magnetic_order": "none"}, "notes_on_the_results": {"notes": ["ε∞ is 8.36 and ε₀ is 9.55, and 1/ε∞ − 1/ε₀, as a mean over directions, is 0.0150. The longitudinal polar modes that screen most lie between 23 and 80 meV. One mean stands for them only roughly.", "Electrons, at Γ: the conductivity mass is 0.44, and α uses ⟨√m⟩² = 0.45. Summed over the polar modes, α is 0.16, and with a mean phonon of 57 meV the length √(ħ/2mω) is 12.3 Å. The polaron is bound by 9.2 meV, and its mass is 0.45.", "Holes, at Γ: the conductivity mass is 0.43, and α uses ⟨√m⟩² = 0.54. Summed over the polar modes, α is 0.18, and with a mean phonon of 56 meV the length √(ħ/2mω) is 11.3 Å. The polaron is bound by 10.0 meV, and its mass is 0.45. With the band's anisotropy, the coupling is taken to add to the polaron's mass as α = 0.22 would in a round band. By direction and band, the masses run from about 0.20 to 1.4 or more, so one mass stands for them only roughly."]}, "run_times": {"this_property": ["r²SCAN DFPT Γ-point phonons, permittivity and Born charges with their ground state (8 atoms, 120 k-points, further k-points of its own for the field's response): 44 s on 16 vCPUs (AMD EPYC).", "r²SCAN single point with band energies (8 atoms, 75 k-points, bands at 105 k-points): 23 s on 4 vCPUs (AMD EPYC).", "Together these used 13 vCPU-minutes."]}}